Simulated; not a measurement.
{"formula": "Y3Al5O12", "space_group": "Ia-3d", "property": "sound speeds, the Debye temperature, and rough estimates of the thermal conductivity", "method": {"name": "Christoffel's equation for sound, starting from the crystal as relaxed in revPBE+D3", "program": "dft", "run_in": "revPBE+D3", "by_quantity": ["Debye temperature, longitudinal speed of sound, transverse speed of sound: revPBE+D3, from the elastic constants"], "in_general": "The elastic constants, from strained cells in the ground state's own method, give the speeds and the Debye temperature. Cahill's model gives the conductivity of a glass, and Slack's formula a rough one for the crystal, with no scattering calculated and the anharmonicity guessed from Poisson's ratio. In our test on 51 measured crystals, with r²SCAN's elastic constants, Slack's was typically off by a factor of 2.6, either way. The ground state's own program gives the stresses. Our own scripts fit the elastic constants to them, and apply the published formulas."}, "values": {"longitudinal_sound_speed_of_a_polycrystal_in_km/s": 8.35, "shear_sound_speed_of_a_polycrystal_in_km/s": 4.82, "Debye_mean_of_the_sound_speeds_in_km/s": 5.36, "highest_sound_speed_in_any_direction_in_km/s": 8.36, "lowest_sound_speed_in_any_direction_in_km/s": 4.79, "acoustic_impedance_of_a_polycrystal_in_MRayl": 37.8, "Debye_temperature_from_the_elastic_constants_in_K": 720, "least_lattice_thermal_conductivity_at_300_K_by_Cahill's_model_in_W/(m_K)": 1.49, "lattice_thermal_conductivity_at_300_K_by_Slack's_formula_in_W/(m_K)": 6.3}, "structure": {"cell": {"a": 12.026}, "sites": [["Y", "24c", 0.125, 0, 0.25], ["Al", "16a", 0, 0, 0], ["Al", "24d", 0.375, 0, 0.25], ["O", "96h", 0.0306, 0.0514, 0.6489]], "relaxed_in": "revPBE+D3", "starting_structure": "a measured one from the Crystallography Open Database"}, "notes_on_the_results": {"notes": ["Sound, from the elastic constants by the DFT code's revPBE+D3: in a polycrystal 8.35 km/s lengthwise and 4.82 in shear, from a bulk modulus of 175 GPa, a shear modulus of 106 GPa and a density of 4.53 g/cm³. Its acoustic impedance is 37.8 MRayl.", "The three waves' speeds in km/s are 8.32, 4.85 and 4.85 along a. Over all directions they range from 4.79 to 8.36.", "Debye temperature: 720 K, from a mean speed of 5.36 km/s, which is over the single crystal's directions and weights the slowest waves most.", "Cahill's model gives 1.49 W/(m K) at 300 K for the conductivity that its lattice would have as a glass, which is roughly the least that it could have.", "Slack's formula gives 6.3 W/(m K) at 300 K, for 80 atoms in the primitive cell and a Grüneisen parameter of 1.50, which is only guessed from Poisson's ratio, 0.25. No scattering of phonons was calculated."]}, "run_times": {"this_calculation": ["revPBE+D3 relaxation in a fixed cell for the elastic constants, 2 runs (80 atoms, 3×3×3 k-mesh, 5 steps): 25 to 31 s each on 16 vCPUs."]}}